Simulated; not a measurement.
{"subject": "A step of wet etching: the Si–Si bond of SiH₂F–SiH₃, attacked in water by water, helped by NH₃, with 3 further water molecules", "context": "The cluster is a free molecule that stands for one site of silicon, with no lattice to hold it. The etchant is met in ammonia and the SC-1 clean. Clusters and etchants are crossed systematically, so this needn't be a workable etch, and one step's rate isn't a film's etch rate.", "cluster_smiles": "F[SiH2:1][SiH3:2]", "etchant_smiles": "[OH2:3].N", "numbered_atoms": "1 is the centre, 2 leaves it, and 3 or an atom like it attacks. Protons on N, O, S and halogens are free to move, so the names are of the starting forms.", "total_charge": 0, "method": {"search": "A learned potential (OrbMol-v2), with a correction for the solvent that we fitted to DFT, searched at random for the complexes, intermediates and saddles, with protons passing directly or by way of the other molecules. It kept only paths on which the named etchant breaks the named bond, though a water may bind the centre too, and which leave the cluster's other bonds whole. So an attack by another of the molecules, on another bond or on a capping group may be faster. Most of that search ran on a quicker network that we taught to copy the potential, which then refined the lowest. All structures are closed shells, so no path by way of radicals, or of the solid's own electrons and holes, was searched.", "structures_and_vibrations": "B3LYP-D4 in PySCF, in a C-PCM continuum of water with SMD's radii (but at least 2 Å for metals), then converged the lowest candidates, followed each saddle downhill to both its ends by relaxations in short steps, and gave the vibrations, by differences of its forces. Its basis is def2-SVP on H to F, and def2-TZVP on heavier atoms without the main groups' f functions, with diffuse functions on N, chalcogens and halogens. Every structure, vibration and energy here is from DFT or beyond. ", "energies": "Final energies are single points by PySCF, in the def2-TZVPD basis with density fitting, in SMD's continuum of water at 25 °C, with SMD18's radii for Br and I and at least 2 Å for each metal. Elements past Kr have def2's scalar-relativistic core potentials, and there is no other relativity, no spin–orbit coupling and no counterpoise correction. The second continuum is C-PCM, with 1.2 times the van der Waals radii (1.32 Å for H, and at least 2.4 Å for metals) and no surface tensions. The values in a vacuum are on the same structures. There most ions with two or more negative charges don't bind their last electrons, which only the basis holds in. CCSD(T) is a composite estimate of its basis limit in a vacuum, with ωB97M-V's solvation energy added: Hartree–Fock in quadruple zeta, MP2's correlation extrapolated from triple and quadruple zeta (both by PySCF), and Psi4's DLPNO-CCSD(T) less its local MP2 in triple zeta, with its normal cut-offs, but for a tight one on pairs and looser ones on triples. The bases are jun-cc-pV(n+d)Z for H, B to F and Al to Cl, cc-pwCVnZ for the d block, and aug-cc-pwCVnZ less its highest diffuse shell for the heavier p block, with core potentials from Cu on. The d block's outer cores and the heavier p block's d shells are correlated, and other cores are frozen. On 14 small reactions of ours, the local approximation was 0.014 eV (0.6% of their mean size) from canonical CCSD(T) on average, and at most 0.04 eV (3%), and bound every complex a little too weakly.", "charges_and_bond_orders": "Charges, Wiberg's bond orders (both in intrinsic atomic orbitals) and frontier levels are ωB97M-V's in SMD. Atoms are numbered by their lines in that point's own structure, and angles are in degrees.", "free_energies": "A free energy adds to each method's energy the zero-point and thermal terms of a rigid rotor and harmonic oscillator, with Grimme's free-rotor entropy for soft modes, at 1 mol/L. Each state is the lowest arrangement that was found for it, with no symmetry number or entropy of conformers, so values are for one bond. Changes of conformer and of hydrogen bonds, the moves of protons away from an intermediate's centre or within the reactants' and products' complexes, and a metal's uptake of water are all taken to be fast.", "barriers_and_rates": "The barrier is the largest rise in free energy along the path, from the separate reactants, their complex, or any intermediate that is reached before that rise's top. B3LYP-D4, with estimated thermal terms, judges which minima off the path are so reached. But where such a minimum seemed deep enough to raise the barrier, and its way in lay within about 30 kJ/mol of that top, ωB97M-V at 25 °C settles it for all methods. Every method's barrier is along the path that is lowest by ωB97M-V, which needn't be its own lowest. Rates are Eyring's, with no tunnelling or recrossing. The continuum is that of pure water at 25 °C at every temperature, which is a rough stand-in for a hot or concentrated bath, and its own entropy is counted in the energy. Bringing molecules together costs a gas's entropy here, so a barrier from the separate reactants probably grows too fast with temperature, by roughly 15 kJ/mol in 100 K, and these rates give no reliable activation energy."}, "known_errors": "These calculations missed their check against measurements, in every method. On 31 measured rates of molecules in water, ωB97M-V's barriers are 13 kJ/mol (17%) off on average, which is over a hundredfold in rate. It orders 49 of 53 clearly different pairs of molecules' rates rightly, but its differences are about as far off as the measured ones are large. Against 19 etch rates of Si, Ge and their compounds, each taken as one site's barrier, it's 27 kJ/mol (30%) off, and orders only 16 of 21 clear pairs rightly, so it doesn't predict selectivities. Its 22 activation energies are 30 kJ/mol (51%) too low on average. No molecule tested an oxidation, fluoride's attack on Si, or any bond of Si or Ge but Si–O, and nothing tested HfO₂, ZrO₂, a low-k film or any III–V compound but AlN. For Si–Si and Si–H bonds, ωB97M-V's barriers are 4 kJ/mol (5%) off on average against five etch rates of silicon, in baths with no oxidant. Water's own path also runs in such a bath, so a barrier above water's doesn't mean that this etchant slows the step. In our own tests, three new searches in place of the one, with an earlier and less thorough way of following them up, moved 102 barriers by 4 kJ/mol (6%) on average, 13 of them by over 10, and by at most 26. Converging and vibrating the structures again in a triple-zeta basis on every atom moved 21 smaller cases' barriers by 1.2 kJ/mol (1.4%) on average, and by at most 4. The forces leave out the grid's response. Adding it, on a finer grid, moved 34 structures' free energies by 0.3 kJ/mol on average (0.4% of a typical barrier), and by at most 3.", "separate_reactants": {"about": "The zero of every level is the cluster alone at 1 mol/L, and the etchant together with its waters at 1 mol/L, each in the continuum.", "cluster": {"centre": "Si2", "centre's_charge": 0.93, "centre's_neighbours": [{"atoms": "Si2–Si3", "group": "SiH₃, which leaves", "length_ang": 2.348, "bond_order": 0.98, "charge": 0.37}, {"atoms": "Si2–F1", "group": "F", "length_ang": 1.64, "bond_order": 0.6, "charge": -0.6, "hydrogen_bonds_accepted": 0, "angle_from_the_leaving_atom": 109}, {"atoms": "Si2–H4", "group": "H", "length_ang": 1.483, "bond_order": 0.92, "charge": -0.16, "angle_from_the_leaving_atom": 113}, {"atoms": "Si2–H5", "group": "H", "length_ang": 1.483, "bond_order": 0.92, "charge": -0.16, "angle_from_the_leaving_atom": 113}], "highest_filled_eV": -10.294, "lowest_empty_eV": 0.876}, "etchant_with_its_waters": {"molecules": "NH₃ + 4 H₂O", "highest_filled_eV": -10.638, "imaginary_modes_counted_as_real_per_cm": ["34i"]}}, "mechanism": "associative: the centre takes a new group, and the bond breaks afterwards", "lowest_path_found": [{"point": "the reactants' complex", "molecules": "Si₂H₅F + NH₃ + 4 H₂O", "free_energy_at_25_C_kJ_per_mol": {"ωB97M-V": 25.7, "PBE0-D3(BJ)": 26.8, "r²SCAN-D4": 26.5, "LC-ωPBE-D3(BJ)": 25.9, "CCSD(T)": 31.7, "ωB97M-V in C-PCM": 29.7}, "energy_without_thermal_terms_by_ωB97M-V_kJ_per_mol": -32.5, "centre": "Si2", "centre's_charge": 0.9, "centre's_neighbours": [{"atoms": "Si2–Si3", "group": "SiH₃, which leaves", "length_ang": 2.347, "bond_order": 0.98, "charge": 0.35}, {"atoms": "Si2–F1", "group": "F", "length_ang": 1.666, "bond_order": 0.55, "charge": -0.62, "hydrogen_bonds_accepted": 0, "angle_from_the_leaving_atom": 104}, {"atoms": "Si2–H9", "group": "H", "length_ang": 1.478, "bond_order": 0.92, "charge": -0.17, "angle_from_the_leaving_atom": 117}, {"atoms": "Si2–H10", "group": "H", "length_ang": 1.479, "bond_order": 0.92, "charge": -0.16, "angle_from_the_leaving_atom": 116}]}, {"point": "saddle 1", "what": "Between the two ends of its descents, Si2–O7 forms, H15 moves from O4 to N5 and H22 moves from O7 to O4.", "unstable_mode_per_cm": "586i", "that_mode_mostly_changes": ["O7–H22", "O4–H22"], "free_energy_at_25_C_kJ_per_mol": {"ωB97M-V": 40.7, "PBE0-D3(BJ)": 32.6, "r²SCAN-D4": 28.4, "LC-ωPBE-D3(BJ)": 34.6, "CCSD(T)": 54.7, "ωB97M-V in C-PCM": 42.6}, "energy_without_thermal_terms_by_ωB97M-V_kJ_per_mol": -13.6, "centre": "Si2", "centre's_charge": 0.91, "centre's_neighbours": [{"atoms": "Si2–Si3", "group": "SiH₃, which leaves", "length_ang": 2.357, "bond_order": 0.95, "charge": 0.31}, {"atoms": "Si2–F1", "group": "F", "length_ang": 1.755, "bond_order": 0.43, "charge": -0.68, "hydrogen_bonds_accepted": 0, "angle_from_the_leaving_atom": 91}, {"atoms": "Si2–O7", "group": "OH", "length_ang": 1.959, "bond_order": 0.39, "charge": -0.79, "hydrogen_bonds_accepted": 2, "angle_from_the_leaving_atom": 93}, {"atoms": "Si2–H9", "group": "H", "length_ang": 1.484, "bond_order": 0.9, "charge": -0.19, "angle_from_the_leaving_atom": 120}, {"atoms": "Si2–H10", "group": "H", "length_ang": 1.485, "bond_order": 0.91, "charge": -0.19, "angle_from_the_leaving_atom": 120}], "other_changing_bonds": [{"atoms": "O4–H15", "length_ang": 1.052, "bond_order": 0.62}, {"atoms": "O4–H22", "length_ang": 1.163, "bond_order": 0.47}, {"atoms": "N5–H15", "length_ang": 1.567, "bond_order": 0.24}, {"atoms": "O7–H22", "length_ang": 1.263, "bond_order": 0.38}]}, {"point": "intermediate 1", "what": "an adduct", "molecules": "Si₂H₆OF⁻ + NH₄⁺ + 3 H₂O", "free_energy_at_25_C_kJ_per_mol": {"ωB97M-V": 15.4, "PBE0-D3(BJ)": 13.3, "r²SCAN-D4": 12.1, "LC-ωPBE-D3(BJ)": 11.5, "CCSD(T)": 29.1, "ωB97M-V in C-PCM": 20.9}, "energy_without_thermal_terms_by_ωB97M-V_kJ_per_mol": -52.4, "centre": "Si2", "centre's_charge": 0.92, "centre's_neighbours": [{"atoms": "Si2–Si3", "group": "SiH₃, which leaves", "length_ang": 2.36, "bond_order": 0.94, "charge": 0.28}, {"atoms": "Si2–F1", "group": "F", "length_ang": 1.858, "bond_order": 0.36, "charge": -0.66, "hydrogen_bonds_accepted": 1, "angle_from_the_leaving_atom": 90}, {"atoms": "Si2–O7", "group": "OH", "length_ang": 1.815, "bond_order": 0.51, "charge": -0.91, "hydrogen_bonds_accepted": 1, "angle_from_the_leaving_atom": 93}, {"atoms": "Si2–H9", "group": "H", "length_ang": 1.49, "bond_order": 0.9, "charge": -0.2, "angle_from_the_leaving_atom": 119}, {"atoms": "Si2–H10", "group": "H", "length_ang": 1.487, "bond_order": 0.9, "charge": -0.2, "angle_from_the_leaving_atom": 120}]}, {"point": "saddle 2", "what": "Between the two ends of its descents, Si2–Si3 breaks.", "unstable_mode_per_cm": "76i", "that_mode_mostly_changes": ["Si2–Si3"], "free_energy_at_25_C_kJ_per_mol": {"ωB97M-V": 40.3, "PBE0-D3(BJ)": 40.4, "r²SCAN-D4": 36.7, "LC-ωPBE-D3(BJ)": 52.7, "CCSD(T)": 53.8, "ωB97M-V in C-PCM": 43.8}, "energy_without_thermal_terms_by_ωB97M-V_kJ_per_mol": -19.9, "centre": "Si2", "centre's_charge": 1.35, "centre's_neighbours": [{"atoms": "Si2–Si3", "group": "SiH₃, which leaves", "length_ang": 3.136, "bond_order": 0.26, "charge": -0.24}, {"atoms": "Si2–F1", "group": "F", "length_ang": 1.655, "bond_order": 0.55, "charge": -0.62, "hydrogen_bonds_accepted": 0, "angle_from_the_leaving_atom": 166}, {"atoms": "Si2–O8", "group": "OH", "length_ang": 1.644, "bond_order": 0.75, "charge": -0.9, "hydrogen_bonds_accepted": 1, "angle_from_the_leaving_atom": 92}, {"atoms": "Si2–H9", "group": "H", "length_ang": 1.473, "bond_order": 0.86, "charge": -0.21, "angle_from_the_leaving_atom": 82}, {"atoms": "Si2–H10", "group": "H", "length_ang": 1.474, "bond_order": 0.86, "charge": -0.2, "angle_from_the_leaving_atom": 66}]}, {"point": "intermediate 2", "what": "an intermediate with the bond broken and a new group on the centre", "molecules": "SiH₃OF + SiH₃⁻ + NH₄⁺ + 3 H₂O", "free_energy_at_25_C_kJ_per_mol": {"ωB97M-V": 27.5, "PBE0-D3(BJ)": 27.9, "r²SCAN-D4": 20.8, "LC-ωPBE-D3(BJ)": 43.2, "CCSD(T)": 38.7, "ωB97M-V in C-PCM": 30.5}, "energy_without_thermal_terms_by_ωB97M-V_kJ_per_mol": -26.8, "centre": "Si2", "centre's_charge": 1.42, "centre's_neighbours": [{"atoms": "Si2–Si3", "group": "SiH₃, which leaves", "length_ang": 4.174, "bond_order": 0, "charge": -0.19}, {"atoms": "Si2–F1", "group": "F", "length_ang": 1.636, "bond_order": 0.59, "charge": -0.6, "hydrogen_bonds_accepted": 0, "angle_from_the_leaving_atom": 94}, {"atoms": "Si2–O4", "group": "OH", "length_ang": 1.623, "bond_order": 0.83, "charge": -0.92, "hydrogen_bonds_accepted": 1, "angle_from_the_leaving_atom": 42}, {"atoms": "Si2–H9", "group": "H", "length_ang": 1.476, "bond_order": 0.88, "charge": -0.2, "angle_from_the_leaving_atom": 80}, {"atoms": "Si2–H10", "group": "H", "length_ang": 1.474, "bond_order": 0.9, "charge": -0.19, "angle_from_the_leaving_atom": 151}]}, {"point": "saddle 3", "what": "Between the two ends of its descents, H15 moves from O4 to Si3.", "unstable_mode_per_cm": "499i", "that_mode_mostly_changes": ["Si3–H15", "O4–H15"], "free_energy_at_25_C_kJ_per_mol": {"ωB97M-V": 25.5, "PBE0-D3(BJ)": 24.1, "r²SCAN-D4": 14.8, "LC-ωPBE-D3(BJ)": 39.4, "CCSD(T)": 37.1, "ωB97M-V in C-PCM": 28.4}, "energy_without_thermal_terms_by_ωB97M-V_kJ_per_mol": -22.8, "note": "By ωB97M-V, with the thermal terms, it lies under a neighbouring minimum, and so is no barrier from that side.", "centre": "Si2", "centre's_charge": 1.42, "centre's_neighbours": [{"atoms": "Si2–Si3", "group": "SiH₃, which leaves", "length_ang": 4.129, "bond_order": 0, "charge": -0.11}, {"atoms": "Si2–F1", "group": "F", "length_ang": 1.64, "bond_order": 0.58, "charge": -0.6, "hydrogen_bonds_accepted": 1, "angle_from_the_leaving_atom": 94}, {"atoms": "Si2–O4", "group": "OH", "length_ang": 1.616, "bond_order": 0.86, "charge": -0.94, "hydrogen_bonds_accepted": 1, "angle_from_the_leaving_atom": 41}, {"atoms": "Si2–H9", "group": "H", "length_ang": 1.478, "bond_order": 0.88, "charge": -0.2, "angle_from_the_leaving_atom": 82}, {"atoms": "Si2–H10", "group": "H", "length_ang": 1.476, "bond_order": 0.89, "charge": -0.19, "angle_from_the_leaving_atom": 151}], "other_changing_bonds": [{"atoms": "Si3–H15", "length_ang": 1.962, "bond_order": 0.41}, {"atoms": "O4–H15", "length_ang": 1.135, "bond_order": 0.49}]}, {"point": "the products' complex", "molecules": "SiH₂OF⁻ + SiH₄ + NH₄⁺ + 3 H₂O", "free_energy_at_25_C_kJ_per_mol": {"ωB97M-V": -98.1, "PBE0-D3(BJ)": -83.6, "r²SCAN-D4": -99.4, "LC-ωPBE-D3(BJ)": -90.5, "CCSD(T)": -90.8, "ωB97M-V in C-PCM": -91.4}, "energy_without_thermal_terms_by_ωB97M-V_kJ_per_mol": -146.0, "centre": "Si2", "centre's_charge": 1.41, "centre's_neighbours": [{"atoms": "Si2–Si3", "group": "SiH₄, which leaves", "length_ang": 4.134, "bond_order": 0, "charge": 0.57}, {"atoms": "Si2–F1", "group": "F", "length_ang": 1.645, "bond_order": 0.57, "charge": -0.61, "hydrogen_bonds_accepted": 0}, {"atoms": "Si2–O7", "group": "O", "length_ang": 1.59, "bond_order": 0.96, "charge": -1.04, "hydrogen_bonds_accepted": 3}, {"atoms": "Si2–H9", "group": "H", "length_ang": 1.486, "bond_order": 0.85, "charge": -0.23}, {"atoms": "Si2–H10", "group": "H", "length_ang": 1.486, "bond_order": 0.86, "charge": -0.22}]}], "barrier": {"at_25_C_kJ_per_mol": {"ωB97M-V": 40.7, "PBE0-D3(BJ)": 40.4, "r²SCAN-D4": 36.7, "LC-ωPBE-D3(BJ)": 52.7, "CCSD(T)": 54.7, "ωB97M-V in C-PCM": 43.8}, "range_over_the_methods_kJ_per_mol": 18.0, "that_range_as_percent_of_ωB97M-V's_barrier": 44, "by_ωB97M-V_it_runs": "from the separate reactants to saddle 1", "its_parts_by_ωB97M-V_kJ_per_mol": {"energy_in_a_vacuum": -13.1, "the_continuum": -0.5, "zero_point_energy": 0.8, "thermal_enthalpy": -3.0, "minus_T_times_entropy": 56.4}, "the_same_rise_by_the_structures'_B3LYP-D4_kJ_per_mol": 41.3}, "rates": [{"celsius": 25, "barrier_by_ωB97M-V_kJ_per_mol": 40.7, "log10_of_the_rate_per_second_with_1_mol_per_L_of_etchant": {"ωB97M-V": 5.7, "PBE0-D3(BJ)": 5.7, "r²SCAN-D4": 6.4, "LC-ωPBE-D3(BJ)": 3.6, "CCSD(T)": 3.2, "ωB97M-V in C-PCM": 5.1}, "log10_of_the_dilute_rate_constant_from_the_separate_reactants_by_ωB97M-V_L_per_mol_s": 5.7}, {"celsius": 80, "barrier_by_ωB97M-V_kJ_per_mol": 51.4, "log10_of_the_rate_per_second_with_1_mol_per_L_of_etchant": {"ωB97M-V": 5.3, "PBE0-D3(BJ)": 5.4, "r²SCAN-D4": 6.0, "LC-ωPBE-D3(BJ)": 3.6, "CCSD(T)": 3.2, "ωB97M-V in C-PCM": 4.9}}], "another_path": {"mechanism": "associative: the centre takes a new group, and the bond breaks afterwards", "points": ["the reactants' complex", "saddle 1", "intermediate 1", {"point": "saddle 4", "what": "Between the two ends of its descents, Si2–Si3 breaks and H20 moves from O6 to Si3.", "unstable_mode_per_cm": "82i", "that_mode_mostly_changes": ["Si2–Si3", "Si3–H20"], "free_energy_at_25_C_kJ_per_mol": {"ωB97M-V": 44.0, "PBE0-D3(BJ)": 47.7, "r²SCAN-D4": 44.7, "LC-ωPBE-D3(BJ)": 60.4, "CCSD(T)": 54.2, "ωB97M-V in C-PCM": 47.3}, "energy_without_thermal_terms_by_ωB97M-V_kJ_per_mol": -10.7, "centre": "Si2", "centre's_charge": 1.39, "centre's_neighbours": [{"atoms": "Si2–Si3", "group": "SiH₃, which leaves", "length_ang": 3.36, "bond_order": 0.17, "charge": -0.27}, {"atoms": "Si2–F1", "group": "F", "length_ang": 1.637, "bond_order": 0.59, "charge": -0.6, "hydrogen_bonds_accepted": 0, "angle_from_the_leaving_atom": 175}, {"atoms": "Si2–O6", "group": "OH", "length_ang": 1.664, "bond_order": 0.69, "charge": -0.88, "hydrogen_bonds_accepted": 2, "angle_from_the_leaving_atom": 74}, {"atoms": "Si2–H9", "group": "H", "length_ang": 1.472, "bond_order": 0.88, "charge": -0.19, "angle_from_the_leaving_atom": 78}, {"atoms": "Si2–H10", "group": "H", "length_ang": 1.472, "bond_order": 0.88, "charge": -0.19, "angle_from_the_leaving_atom": 78}], "other_changing_bonds": [{"atoms": "Si3–H20", "length_ang": 2.464, "bond_order": 0.1}], "other_imaginary_modes_counted_as_real_per_cm": ["20i"]}, "the products' complex"], "barrier_at_25_C_kJ_per_mol": {"ωB97M-V": 44.0, "PBE0-D3(BJ)": 47.7, "r²SCAN-D4": 44.7, "LC-ωPBE-D3(BJ)": 60.4, "CCSD(T)": 54.7, "ωB97M-V in C-PCM": 47.3}}, "other_minima": [{"point": "intermediate 3", "what": "an adduct", "molecules": "Si₂H₈NF + 4 H₂O", "free_energy_at_25_C_kJ_per_mol": {"ωB97M-V": 15.3, "PBE0-D3(BJ)": 14.4, "r²SCAN-D4": 17.4, "LC-ωPBE-D3(BJ)": 12.0, "CCSD(T)": 21.8, "ωB97M-V in C-PCM": 20.4}, "energy_without_thermal_terms_by_ωB97M-V_kJ_per_mol": -48.8, "centre": "Si2", "centre's_charge": 0.85, "centre's_neighbours": [{"atoms": "Si2–Si3", "group": "SiH₃, which leaves", "length_ang": 2.356, "bond_order": 0.96, "charge": 0.33}, {"atoms": "Si2–F1", "group": "F", "length_ang": 1.782, "bond_order": 0.4, "charge": -0.65, "hydrogen_bonds_accepted": 1, "angle_from_the_leaving_atom": 91}, {"atoms": "Si2–N5", "group": "NH₃", "length_ang": 2.051, "bond_order": 0.43, "charge": -0.77, "hydrogen_bonds_accepted": 0, "angle_from_the_leaving_atom": 91}, {"atoms": "Si2–H9", "group": "H", "length_ang": 1.483, "bond_order": 0.91, "charge": -0.17, "angle_from_the_leaving_atom": 120}, {"atoms": "Si2–H10", "group": "H", "length_ang": 1.483, "bond_order": 0.91, "charge": -0.18, "angle_from_the_leaving_atom": 121}]}], "net_reaction": {"about": "That bond's reaction with the neutral reagent, between separate molecules in the continuum with no explicit water, each at 1 mol/L but for water, which is pure. Against eight measured equilibria, ωB97M-V's net reactions are 28 kJ/mol (109%) too favourable for the four in which HF replaces a borate's OH, and 6 (47%) off on average for the rest.", "smiles": "F[SiH2][SiH3] + O >> O[SiH2]F + [SiH4]", "free_energy_at_25_C_kJ_per_mol": {"ωB97M-V": -121.2, "PBE0-D3(BJ)": -100.6, "r²SCAN-D4": -114.8, "LC-ωPBE-D3(BJ)": -107.1, "CCSD(T)": -116.6, "ωB97M-V in C-PCM": -125.6}, "energy_without_thermal_terms_by_ωB97M-V_kJ_per_mol": -107.8}, "other_saddles_or_held_points": {"about": "These are the structures' own B3LYP-D4 energies, with no thermal terms, above the reactants' complex. None is on the paths above.", "list": [{"between": ["the reactants' complex", "intermediate 3"], "is_a_saddle": true, "energy_kJ_per_mol": 15.8, "changing_bonds_ang": ["Si–N 3.28"]}]}, "starts_in_the_search": 9244, "series": ["Si–SiH₃, with H or F on the centre, in which what changes is the number of F groups on the centre", "SiH₂F–SiH₃ with each etchant"], "structures_ang": {"the separate cluster": ["F 0.768 0.328 -2.106", "Si 0.997 -0.154 -0.556", "Si -1.007 0.138 0.632", "H 2.106 0.674 -0.023", "H 1.417 -1.574 -0.622", "H -2.090 -0.667 0.011", "H -0.794 -0.316 2.031", "H -1.397 1.571 0.634"], "the reactants' complex": ["F -3.673 1.480 -0.281", "Si -2.180 1.159 0.384", "Si -0.677 1.495 -1.387", "O 3.150 -0.568 -0.275", "N -1.068 -2.547 -1.095", "O 2.500 1.940 0.905", "O 0.093 0.690 1.500", "O 0.801 -1.772 0.695", "H -2.344 -0.233 0.855", "H -2.113 2.142 1.486", "H 0.145 2.708 -1.136", "H 0.230 0.334 -1.553", "H -1.422 1.696 -2.660", "H 2.351 -1.055 0.024", "H 3.014 0.336 0.079", "H -0.891 -2.109 -2.003", "H -1.126 -3.555 -1.262", "H -2.000 -2.243 -0.801", "H 1.609 1.590 1.146", "H 2.325 2.632 0.250", "H -0.070 0.706 2.456", "H 0.346 -0.251 1.289", "H 0.101 -2.102 0.032", "H 0.899 -2.474 1.355"], "saddle 1": ["F -1.453 3.272 -0.333", "Si -0.940 1.667 -0.824", "Si 1.270 2.434 -1.109", "O 1.015 -1.360 0.192", "N 1.688 0.314 2.090", "O -2.509 -1.896 -0.639", "O -0.471 -0.171 -1.310", "O -0.767 -3.198 1.030", "H -1.356 1.071 0.469", "H -1.870 1.657 -1.982", "H 1.318 3.560 -2.087", "H 1.807 2.971 0.175", "H 2.228 1.397 -1.584", "H 0.434 -2.066 0.594", "H 1.286 -0.699 0.964", "H 0.935 0.981 2.283", "H 2.515 0.865 1.848", "H 1.896 -0.161 2.972", "H -1.829 -1.265 -0.983", "H -2.798 -2.405 -1.411", "H -0.172 -0.284 -2.226", "H 0.329 -0.784 -0.549", "H -1.489 -2.808 0.474", "H -1.066 -3.091 1.946"], "intermediate 1": ["F 1.328 -1.810 -1.502", "Si 0.173 -0.413 -1.911", "Si -1.511 -1.389 -0.578", "O 2.002 -2.297 1.003", "N 0.913 1.998 1.255", "O -1.369 2.617 -0.237", "O -0.857 1.030 -2.300", "O 0.689 -0.478 2.545", "H 0.299 -0.832 -3.336", "H 1.179 0.496 -1.300", "H -1.784 -0.555 0.630", "H -2.803 -1.442 -1.328", "H -1.245 -2.772 -0.086", "H 1.755 -2.152 0.055", "H 1.742 -3.210 1.195", "H 1.107 2.722 1.954", "H 0.814 1.065 1.732", "H 1.695 1.954 0.593", "H -1.240 2.020 -1.033", "H -2.172 2.290 0.196", "H -1.631 0.834 -2.850", "H 0.032 2.236 0.731", "H -0.244 -0.741 2.581", "H 1.131 -1.173 1.991"], "saddle 2": ["F -3.391 1.209 -0.819", "Si -1.958 1.311 0.002", "Si 0.478 2.165 1.782", "O -1.149 -1.965 -2.041", "N 0.357 -1.287 1.463", "O 1.365 -2.133 -1.042", "O 1.695 0.577 -1.342", "O -0.971 0.628 -1.122", "H -2.254 0.484 1.183", "H -1.830 2.767 0.197", "H -0.371 2.977 2.749", "H 1.013 3.311 0.934", "H 1.702 1.974 2.675", "H 0.501 -2.231 -1.519", "H -1.281 -1.966 -3.001", "H -0.592 -1.666 1.555", "H 0.310 -0.231 1.440", "H 0.791 -1.651 0.584", "H -1.192 -1.016 -1.775", "H 1.890 -2.922 -1.240", "H 2.183 0.936 -0.585", "H 1.771 -0.402 -1.256", "H 0.912 -1.582 2.273", "H 0.021 0.713 -1.096"], "intermediate 2": ["F -0.747 -0.053 -2.395", "Si 0.214 -1.364 -2.207", "Si -1.435 -2.434 1.475", "O 0.690 -1.478 -0.659", "N -1.093 2.000 -0.262", "O -0.207 0.953 2.202", "O 1.567 2.509 -1.065", "O 2.069 0.440 0.681", "H -0.620 -2.506 -2.631", "H 1.384 -1.129 -3.070", "H -2.902 -2.540 1.090", "H -1.608 -1.470 2.649", "H -1.321 -3.715 2.286", "H -0.174 2.297 -0.666", "H -0.017 -1.843 0.058", "H -1.495 1.271 -0.861", "H -1.736 2.796 -0.207", "H -0.909 1.612 0.694", "H -0.624 0.084 2.349", "H 0.671 0.744 1.809", "H 1.789 2.229 -1.966", "H 1.894 1.782 -0.483", "H 2.936 0.139 0.993", "H 1.674 -0.322 0.188"], "saddle 3": ["F -0.673 -0.115 -2.416", "Si 0.330 -1.381 -2.130", "Si -1.504 -2.421 1.420", "O 0.680 -1.466 -0.555", "N -1.031 2.038 -0.416", "O -0.391 1.023 2.146", "O 1.701 2.442 -1.003", "O 1.988 0.425 0.840", "H -0.422 -2.558 -2.615", "H 1.543 -1.103 -2.923", "H -1.368 -3.682 2.250", "H -2.920 -2.601 0.911", "H -1.788 -1.434 2.546", "H -0.069 2.295 -0.741", "H -0.111 -1.857 0.158", "H -1.647 2.856 -0.430", "H -0.947 1.662 0.559", "H -1.404 1.311 -1.037", "H 0.514 0.791 1.833", "H -0.827 0.164 2.291", "H 1.981 2.119 -1.873", "H 1.953 1.727 -0.369", "H 2.814 0.099 1.227", "H 1.601 -0.334 0.329"], "the products' complex": ["F 0.049 2.590 -1.123", "Si -1.090 2.220 0.006", "Si 2.830 0.939 -0.268", "O -0.430 -0.999 -1.837", "N -0.220 -1.017 1.839", "O -3.725 -0.549 -0.024", "O -1.332 0.650 0.070", "O 0.957 -2.661 -0.166", "H -0.539 2.795 1.260", "H -2.280 2.994 -0.436", "H 4.019 0.141 0.126", "H 3.248 2.340 -0.516", "H 1.839 0.903 0.832", "H 0.183 -0.497 -2.396", "H -0.762 -0.338 -1.165", "H -0.683 -0.302 1.189", "H 0.303 -1.696 1.243", "H -0.928 -1.512 2.389", "H -3.707 -1.087 -0.829", "H -2.843 -0.086 -0.011", "H 2.245 0.363 -1.500", "H 0.430 -0.547 2.476", "H 1.910 -2.554 -0.308", "H 0.525 -2.088 -0.851"], "saddle 4": ["F 0.795 0.018 1.728", "Si 0.529 1.400 0.893", "Si -0.108 4.054 -1.066", "O 1.387 -1.356 -1.680", "N 1.287 -2.741 0.775", "O -0.011 0.784 -0.555", "O -1.457 -2.779 1.339", "O -2.179 -0.984 -0.590", "H -0.491 2.119 1.674", "H 1.844 2.058 0.830", "H 0.713 4.715 -2.168", "H -1.430 4.760 -1.346", "H 0.352 4.946 0.083", "H 0.274 -2.792 1.047", "H 0.874 -0.566 -1.396", "H 1.692 -3.682 0.742", "H 1.364 -2.284 -0.165", "H 1.794 -2.177 1.464", "H -1.455 -0.319 -0.606", "H -0.178 1.592 -1.118", "H 0.844 -1.775 -2.365", "H -1.784 -2.110 0.685", "H -2.984 -0.474 -0.412", "H -1.670 -2.407 2.208"], "intermediate 3": ["F 1.174 2.173 -0.655", "Si 1.716 0.535 -0.209", "Si 0.493 -0.399 -1.992", "O -1.427 2.901 -0.834", "N 2.356 -1.319 0.391", "O -1.482 -0.585 1.926", "O -2.973 0.853 0.141", "O -0.206 -2.732 0.788", "H 3.141 0.898 -0.398", "H 1.126 0.665 1.145", "H -0.964 -0.397 -1.693", "H 0.689 0.408 -3.229", "H 0.888 -1.801 -2.300", "H -0.473 2.684 -0.741", "H -1.548 3.726 -0.339", "H 1.555 -1.938 0.607", "H 2.929 -1.255 1.238", "H 2.928 -1.796 -0.312", "H -0.756 0.004 2.181", "H -2.017 -0.056 1.280", "H -3.736 1.263 0.577", "H -2.435 1.611 -0.199", "H -0.273 -3.459 1.424", "H -0.706 -1.984 1.202"]}, "run_times": ["search by a learned potential (OrbMol-v2) plus a model of solvation (24 atoms): 1,003 s on 32 vCPUs (AMD EPYC).", "convergence of saddles, with the descents to their ends, by B3LYP-D4 in C-PCM water, in PySCF, 5 runs (24 atoms): 329 to 803 s each on 8 vCPUs (AMD EPYC, Intel Xeon).", "relaxation of the lowest candidates by B3LYP-D4 in C-PCM water, in PySCF, 5 runs (24 atoms): 174 to 703 s each on 8 vCPUs (AMD EPYC, Intel Xeon).", "vibrations by B3LYP-D4 in C-PCM water, in PySCF, 9 runs (24 atoms): 303 to 693 s each on 16 vCPUs (AMD EPYC, Intel Xeon).", "search by a learned potential (OrbMol-v2) plus a model of solvation, 4 runs (3 to 8 atoms): 10 to 99 s each on 4 vCPUs (AMD EPYC).", "relaxation of the lowest candidates by B3LYP-D4 in C-PCM water, in PySCF, 5 runs (3 to 16 atoms): 15 to 155 s each on 4 vCPUs (AMD EPYC, Intel Xeon).", "vibrations by B3LYP-D4 in C-PCM water, in PySCF, 5 runs (3 to 16 atoms): 7 to 267 s each on 4 vCPUs (AMD EPYC).", "search by a learned potential (OrbMol-v2) plus a model of solvation (16 atoms): 433 s on 16 vCPUs (AMD EPYC).", "def2-TZVPD single points in PySCF, in four functionals in SMD water, and in ωB97M-V also in C-PCM and a vacuum, 14 runs (3 to 24 atoms): 18 to 1,014 s each on 4 vCPUs (AMD EPYC, Intel Xeon)."]}